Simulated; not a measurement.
{"property": "capture of carriers at a defect's level", "host": "zinc-blende GaAs", "formula": "GaAs", "space_group": "F-43m", "defect": "Mg on a site of Ga next to O on a site of As", "symbol": "Mg_Ga–O_As", "level": "(0/-1)", "series": ["Capture at the levels of Mg_Ga–O_As in zinc-blende GaAs", "Capture at the (0/-1) level of Mg_Ga in zinc-blende GaAs, alone and with a neighbouring defect", "Capture at the (0/-1) level of O_As in zinc-blende GaAs, alone and with a neighbouring defect"], "method": "Every value is calculated by DFT, and not measured, in our plane-wave PAW DFT code. Each is under its method's name: the screened hybrid HSE06; DD-r²SCAN, which is r²SCAN with a share of 1/ε∞ = 0.086 of unscreened exact exchange; the middle-range hybrid HISS; or plain r²SCAN, whose gap is too narrow. The cell has 216 sites, on r²SCAN's lattice, with one mean-value k-point and smooth cutoffs centred on 510 eV (HSE06 and HISS) and 540 eV (DD-r²SCAN and r²SCAN). The defect's runs and the band edges take large frozen cores for As. Each charge's start came from a search of many sites, shapes and spins in r²SCAN and HSE06, on an earlier build. HSE06 relaxed those starts. To find two states that a downhill path joins, one charge's structure is then given the other charge and relaxed. Each method relaxed both states at those spins, and followed each along the line through the minima, with closed shells kept unpolarised. Lower electronic states were searched for at both minima's structures, and not at the other points. The points take a looser SCF tolerance than the default, which moved a test's energy by under 0.2 meV. Where the carrier leaves its orbital on the defect, the difference of the two curves is extended as a straight line. Levels have Kumagai and Oba's correction (Phys. Rev. B 89, 195205), and count from that method's own band edges. The ions beyond the cell are added, as a second vibration that a point charge displaces, to the relaxation energies, Huang–Rhys factors, light, barriers and cross-sections. Cross-sections follow Alkauskas, Yan and Van de Walle (Phys. Rev. B 90, 075202), on each method's anharmonic curves. All take HSE06's electron–phonon coupling with the bands within 26 meV of the edge, uncorrected for the cell's charge, and a point charge's Sommerfeld factor at HSE06's harmonic mean mass. That analysis is by our own code. There is no spin–orbit coupling, dispersion term, vibrational entropy or narrowing of the gap by vibrations.", "lab_check": {"result": "This kind missed most of the marks that were set before it was compared with measurements. Only its levels passed. The figures are HSE06's, mostly for Si, Ge and GaN, and no gate oxide or silicon nitride was checked.", "levels": "Passed in HSE06 and DD-r²SCAN, and missed in the other two. 55 of 57 were found, and missed by 0.13 eV on average (10% of the gap), and by up to 0.67. DD-r²SCAN's missed by 0.13, HISS's by 0.18 and r²SCAN's by 0.28. Differences within a host missed by 0.14 eV, which is 90% of their mean size, though those over 0.2 eV had the right sign in 93% of pairs. The only three in oxides (Ga₂O₃ and ZnO) were all about 0.4 eV too shallow (34 to 71% of their depth). HSE06's gaps of GaN and AlN are 8% too narrow, and the other hybrids' 5 to 16% too wide. Oxides' gaps may be further off.", "relaxation_energies": "Missed. 20 were too large by 0.17 eV on average (53% of the measured mean), as an offset and not a factor, and the other hybrids' were larger still. In GaN about 0.07 eV of that comes from how the measured ones are defined. Changes within a host were good to 28%, and those over 0.1 eV had the right sign in 96% of pairs. Ten phonon energies were 37% too low, largely as they leave out the ions beyond the cell.", "light": "Missed. All 16 energies were too low, by 0.45 eV on average (17%; DD-r²SCAN's missed by 12% and HISS's by 11%) and by up to 1.3 in ZnO, though changes over 0.2 eV within a host all had the right sign. Ten widths in GaN were within 11% on average, but their order was unreliable.", "cross_sections": "Missed badly. 30 of 44 got a value. The 16 that release under three times their relaxation energy were off by a median factor of 10, and by up to 10⁵. The other 14 were off by a median factor of about 6,000, and by up to 10¹⁰ or more, nearly all too low, as were all 7 at attractive centres.", "barriers": "Missed. The cross-sections' own had a value for only 11, which missed by 0.02 eV on average, or as much as their size. Of the 16 classical barriers on the curves, 8 were under 0.1 eV, and the rest were 0.12 to 2.3 eV. So a high barrier or a small cross-section here doesn't show that the real capture is slow."}, "known_error": "A random sample, of 69 levels of 25 defects, was repeated in HSE06 in a cell about twice as large, at one k-point. In gaps over 2 eV the levels moved by 0.3% of the gap on average, the relaxation energies by 1.5% of their mean and the barriers by 5% of theirs. In narrower gaps those were 1.3%, 7% and 27%, the last mostly in a few cases. Cross-sections typically moved under twofold, but at worst by over 10⁵ (in Ge). By the later, fuller set of those repeats, about one in nine distances between the minima, and one in seven Huang–Rhys factors, moved by 10% or more. Searching 26 crossings in all coordinates changed their barriers by about 20% of their mean, and lowered 5 by over 0.1 eV. In a small cell, VASP's HSE06 repeated 172 sums of the two relaxation energies to 0.3% of their mean in the wider gaps, and to 0.5% in the narrower. In one more it ended in another electronic state, and was 55% higher. A barrier that rests on an extended curve is rough. Searching 61 defects again, with three times the random moves, found a lower state at 7 of their 183 stable charges (4%).", "definitions": "Q is the mass-weighted distance along the straight line from the higher charge's minimum (x = 0) to the lower's (x = 1). A charge's relaxation energy is its energy at the other's structure above its own minimum. Its phonon energy is from the cell's curvature along Q about that minimum, and its Huang–Rhys factor counts the phonons in its relaxation. A barrier on the curves is the least classical energy at which the two states meet, with the carrier at its band's edge. Tunnelling or a crossing off the line can make a real activation energy far lower, and a repulsive centre's field adds to it. Marcus's is (released − λ)²/4λ, for the mean relaxation energy λ, where the two are within twofold. A capture is inverted if it releases more than the final charge's relaxation energy. Light's energies are vertical ones, between the level and that band's edge. They're given where they lie in the gap and both charges keep the carrier on the defect, and don't show that it glows. A width is at half height, for a Gaussian. It takes one vibration along the line for all those in the cell, and so is narrower than they would give wherever soft and stiff ones both take part. A cross-section is for direct capture by many phonons alone, into one final structure, and is the coefficient over √(3kT/m), with the density-of-states mass. It leaves out capture through excited or hydrogen-like states, other vibrations, Auger capture and light, so a real one can be far larger. The carrier is taken to be in its band, though many oxides trap holes by themselves. A host's atom between the sites, with an empty site beside it, has sometimes just swung aside by about 1 Å, with its bonds whole. A small v is a vacancy.", "notes_with_values_in_HSE06_unless_they_name_another_method": ["Some of these results are doubtful; see the notes after them."], "band_gap_eV": {"HSE06": 1.35, "DD-r²SCAN": 1.35, "HISS": 1.72, "r²SCAN": 0.96}, "level_above_valence_band_eV": {"HSE06": 1.23, "DD-r²SCAN": 1.16, "HISS": 1.43, "r²SCAN": 0.94}, "distance_between_the_minima_u½Å": {"HSE06": 4.74, "DD-r²SCAN": 4.62, "HISS": 4.54, "r²SCAN": 4.52}, "longest_move_of_an_atom_Å": {"HSE06": 0.5, "DD-r²SCAN": 0.49, "HISS": 0.49, "r²SCAN": 0.48}, "part_of_each_relaxation_energy_from_ions_beyond_the_cell_eV": 0.01, "states": [{"charge": 0, "net_spin_μB": 0, "structure_in_HSE06": "One O lies 0.50 Å from a 4-fold site of As, with 2 Ga at 1.95 Å and 1 Mg at 2.01 Å. One Mg lies 0.58 Å from a 4-fold site of Ga, with 1 O at 2.01 Å, 3 As at 2.59 to 2.64 Å and 2 Ga at 3.32 Å. Those two atoms are 2.01 Å apart.", "relaxation_energy_eV": {"HSE06": 0.52, "DD-r²SCAN": 0.51, "HISS": 0.58, "r²SCAN": 0.46}, "phonon_energy_meV": {"HSE06": 14, "DD-r²SCAN": 14, "HISS": 15, "r²SCAN": 14}, "Huang_Rhys_factor": {"HSE06": 37.0, "DD-r²SCAN": 35.0, "HISS": 37.0, "r²SCAN": 32.0}}, {"charge": -1, "net_spin_μB": 1, "structure_in_HSE06": "One O lies 0.67 Å from a 4-fold site of As, with 2 Ga at 1.93 Å and 1 Mg at 2.00 Å. One Mg lies 0.64 Å from a 4-fold site of Ga, with 1 O at 2.00 Å, 3 As at 2.63 to 2.65 Å and 2 Ga at 3.31 Å. Those two atoms are 2.00 Å apart.", "relaxation_is_a_rough_one_from_an_extended_curve_in": "HSE06 and r²SCAN", "relaxation_energy_eV": {"HSE06": 0.4, "DD-r²SCAN": 0.4, "HISS": 0.44, "r²SCAN": 0.37}, "phonon_energy_meV": {"HSE06": 14, "DD-r²SCAN": 15, "HISS": 15, "r²SCAN": 14}, "Huang_Rhys_factor": {"HSE06": 28.0, "DD-r²SCAN": 27.0, "HISS": 28.0, "r²SCAN": 26.0}}], "electron_capture": {"reaction": "Mg_Ga–O_As(0) + e⁻ → Mg_Ga–O_As(-1)", "centre": "neutral", "energy_released_eV": {"HSE06": 0.12, "DD-r²SCAN": 0.19, "HISS": 0.29, "r²SCAN": 0.01}, "barrier_on_the_curves_eV": {"HSE06": 0.07, "DD-r²SCAN": 0.04, "HISS": 0.02, "r²SCAN": 0.1}, "Marcus's_barrier_eV": {"HSE06": 0.06, "DD-r²SCAN": 0.04, "HISS": 0.02, "r²SCAN": 0.1}, "absorbed_light_that_frees_the_carrier_eV": {"HSE06": 0.64, "DD-r²SCAN": 0.7, "HISS": 0.87, "r²SCAN": 0.47}, "direct_multiphonon_cross_section_at_300_K_cm²": {"HSE06": 5.5e-15, "DD-r²SCAN": 1.6e-14, "HISS": 4.7e-14, "r²SCAN": 8.2e-16}, "its_range_among_the_hybrids_in_decades": 0.9, "in_HSE06": {"coupling_eV_per_u½Å": 0.051, "coupling_taken_at": "Mg_Ga–O_As(-1)", "Sommerfeld_factor_at_300_K": 1.0, "coefficient_at_300_K_cm³_per_s": 2.6e-07, "cross_section_cm²": {"150 K": 1e-15, "450 K": 8.6e-15}, "its_activation_energy_near_300_K_eV": 0.04}}, "hole_capture": {"reaction": "Mg_Ga–O_As(-1) + h⁺ → Mg_Ga–O_As(0)", "centre": "attractive", "energy_released_eV": {"HSE06": 1.23, "DD-r²SCAN": 1.16, "HISS": 1.43, "r²SCAN": 0.94}, "barrier_rests_on_an_extended_curve_in": "HSE06, DD-r²SCAN, HISS and r²SCAN", "barrier_on_the_curves_eV": {"HSE06": "0.3 to 0.4, by where the extension begins", "DD-r²SCAN": "0.2 to 0.4, by where the extension begins", "HISS": 0.45, "r²SCAN": 0.16}, "Marcus's_barrier_eV": {"HSE06": 0.32, "DD-r²SCAN": 0.27, "HISS": 0.42, "r²SCAN": 0.17}, "emitted_light_eV": {"HSE06": 0.71, "DD-r²SCAN": 0.65, "HISS": 0.85, "r²SCAN": 0.49}, "its_width_at_0_K_eV": {"HSE06": 0.2, "DD-r²SCAN": 0.2, "HISS": 0.22, "r²SCAN": 0.18}, "doubts_on_the_cross_section": "An attractive centre often captures much faster through its hydrogen-like states.", "direct_multiphonon_cross_section_at_300_K_cm²": {"HISS": 6.6e-20, "r²SCAN": 3.9e-16}, "in_HSE06": {"coupling_eV_per_u½Å": 0.023, "coupling_taken_at": "Mg_Ga–O_As(-1)", "Sommerfeld_factor_at_300_K": 4.5}}, "agreement_between_methods": {"the_level_lies": {"in the gap's upper half": "HSE06, DD-r²SCAN, HISS and r²SCAN"}, "the_lower_barrier_on_the_curves_is": {"the electron's": "HISS and r²SCAN"}, "the_electron's_capture_is": {"not inverted": "HSE06, DD-r²SCAN, HISS and r²SCAN"}, "the_hole's_capture_is": {"inverted": "HSE06, DD-r²SCAN, HISS and r²SCAN"}, "range_of_λ_among_the_hybrids_as_percent_of_its_mean": 11}, "atoms_in_HSE06": {"orbital_that_takes_the_carrier": "By Löwdin's projections at x = 0.4 and one k-point, which can make like atoms differ, it has 42% on Ga3 (mostly p), and 18% on the half of the atoms that is furthest from the defect.", "bonds_and_near_distances_that_change_most_Å_from_0_to_-1": ["Ga3–As4 2.401 → 2.484", "Ga3–As5 2.400 → 2.461", "Ga3–As6 2.400 → 2.461", "As1–Mg1 2.595 → 2.634", "As5–Ga4 2.483 → 2.444", "As6–Ga5 2.483 → 2.444"], "columns": "atom | place at x = 0, in Å from the defect's middle | move to x = 1, in Å | moments at x = 0 and 1, in μB | Bader charges likewise", "nearest_atoms": ["O1 | -0.49 0.73 -0.49 | 0.07 0.14 0.07 | 0.00 0.06 | -1.43 -1.44", "Mg1 | 0.49 -0.73 0.49 | -0.06 -0.01 -0.06 | 0.00 0.05 | 1.63 1.63", "Ga1 | -1.80 1.66 0.61 | 0.00 0.04 0.02 | 0.00 0.02 | 1.09 1.10", "Ga2 | 0.61 1.66 -1.80 | 0.02 0.04 0.00 | 0.00 0.02 | 1.09 1.10", "As1 | 2.18 0.29 2.18 | -0.03 -0.02 -0.03 | 0.00 0.00 | -1.03 -1.00", "As2 | -0.63 -2.48 2.12 | -0.01 -0.01 -0.01 | 0.00 0.01 | -1.02 -1.02", "As3 | 2.12 -2.48 -0.63 | -0.01 -0.01 -0.01 | 0.00 0.01 | -1.02 -1.02", "Ga3 | -2.32 -1.42 -2.32 | 0.32 0.23 0.32 | 0.00 0.37 | 0.78 0.56", "As4 | -3.50 0.30 -3.50 | 0.06 -0.07 0.06 | 0.00 0.05 | -0.81 -0.82", "As5 | -0.60 -2.61 -3.49 | -0.04 0.00 0.01 | 0.00 0.07 | -0.81 -0.81", "As6 | -3.49 -2.61 -0.60 | 0.01 0.00 -0.04 | 0.00 0.07 | -0.81 -0.81", "Ga4 | -2.07 -4.00 -4.92 | 0.01 0.01 0.01 | 0.00 0.03 | 0.80 0.81", "Ga5 | -4.92 -4.00 -2.07 | 0.01 0.01 0.01 | 0.00 0.03 | 0.80 0.81"]}, "curves_in_HSE06": {"columns": "x | Q in u½Å | the cell's energy in eV above its own minimum, of Mg_Ga–O_As(0) | of Mg_Ga–O_As(-1). Brackets mark a point that the curve leaves out, as one charge's electrons are changing their state there or before it, and a dash one that wasn't obtained.", "points": ["-2.15 | -10.21 | 2.583 | –", "-1.59 | -7.53 | 1.401 | –", "-1.05 | -5.00 | 0.608 | (0.931)", "-0.52 | -2.46 | 0.145 | (0.638)", "0.00 | 0.00 | 0.000 | (0.367)", "0.20 | 0.95 | 0.021 | 0.262", "0.40 | 1.90 | 0.083 | 0.162", "0.60 | 2.85 | 0.185 | 0.077", "0.80 | 3.79 | 0.326 | 0.020", "1.00 | 4.74 | 0.505 | 0.000", "1.53 | 7.26 | 1.139 | 0.161", "2.01 | 9.55 | (1.843) | 0.609", "2.53 | 11.98 | (2.627) | 1.393", "3.09 | 14.66 | – | 2.595"]}, "host_crystal": {"primitive_cell_Å": ["2.8340 -2.8341 0.0000", "-2.8340 0.0000 -2.8340", "2.8340 2.8341 0.0000"], "supercell_matrix": [[3, 6, 3], [3, 0, 3], [3, 0, -3]], "nearest_image_Å": 17, "means_over_directions_in_r²SCAN": {"optical_permittivity": 11.67, "static_permittivity": 13.6, "mean_longitudinal_optical_phonon_meV": 36}, "masses_of_one_band_and_valley_in_HSE06": {"electron": {"density_of_states": 0.061, "harmonic_mean": 0.061}, "hole": {"density_of_states": 0.58, "harmonic_mean": 0.13}}}, "notes_on_the_results": {"notes_with_values_in_HSE06_unless_they_name_another_method": ["In DD-r²SCAN the range of the hole's barrier includes an extension from a point at which two orbitals seem to mix, which tends to be too high.", "In this host bonds that should be equal can come out slightly unequal. "]}, "run_times": ["HSE06 relaxation and search for lower electronic states in our DFT code, 3 runs (216 atoms): 49 to 57 s each on one H100.", "HSE06 in our DFT code: both charges' relaxations, the points of both curves, and the searches for lower electronic states (216 atoms): 504 s on one H100.", "HSE06 relaxation of the perfect supercell, and band edges in the primitive cell, in our DFT code (216 atoms): 16 s on one H100.", "HSE06 electron–phonon couplings with the band edges in our DFT code (216 atoms): 574 s on one H100.", "DD-r²SCAN in our DFT code: both charges' relaxations, the points of both curves, and the searches for lower electronic states (216 atoms): 595 s on one H100.", "DD-r²SCAN relaxation of the perfect supercell, and band edges in the primitive cell, in our DFT code (216 atoms): 33 s on one H100.", "HISS in our DFT code: both charges' relaxations, the points of both curves, and the searches for lower electronic states (216 atoms): 553 s on one H100.", "HISS relaxation of the perfect supercell, and band edges in the primitive cell, in our DFT code (216 atoms): 32 s on one H100.", "r²SCAN in our DFT code: both charges' relaxations, the points of both curves, and the searches for lower electronic states (216 atoms): 2,806 s on 32 vCPUs (Intel Xeon 6975P-C).", "r²SCAN relaxation of the perfect supercell, and band edges in the primitive cell, in our DFT code (216 atoms): 182 s on 32 vCPUs (Intel Xeon)."]}